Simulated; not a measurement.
{"formula": "InPS4", "space_group": "C2/m", "property": "relaxed structure and formation energy", "method": {"name": "r²SCAN+rVV10", "program": "dft", "known_error": "On layered crystals in our tests, it missed measured formation enthalpies by 0.08 eV per atom and volumes by 1.9% on average. Its competing phases and elements may have used one too. Put on one zero, their energies agreed within 0.13 meV per atom in nine of ten, but about one magnetic run in fifty ended in another state."}, "notes": ["A learned potential took the relaxation's first steps, and DFT finished it. No distortion of lower symmetry was looked for, except any that an order of spins or orbitals brings, so the crystal may be unstable against one.", "The hull is built from a list of measured and predicted phases of these elements, in the same method. Most of those were relaxed by a learned potential and then loosely by DFT, which in a few left the potential's cell as it was.", "A label such as S1 counts that element's sites, in the structure's order.", "The formation energy is relative to fcc In, black P (measured enthalpies usually start from red P or else from white P, which lies higher) and orthorhombic S₈.", "The gap in r²SCAN+rVV10 is typically 20 to 30% too narrow, by our tests."], "structure": {"cell": {"a": 11.18, "b": 8.024, "c": 6.104, "beta": 93.38}, "sites": [["In", "4g", 0, 0.2462, 0], ["P", "4i", 0.2004, 0, 0.829], ["S", "4i", 0.1488, 0, 0.1489], ["S", "4i", 0.3855, 0, 0.7899], ["S", "8j", 0.1366, 0.2129, 0.6838]], "relaxed_in": "r²SCAN+rVV10", "before_relaxation": {"source": "a calculated one from the Open Quantum Materials Database", "space_group": "C2/m", "cell": {"a": 11.207, "b": 8.118, "c": 6.454, "beta": 92.66}, "sites": [["In", "4g", 0, 0.2466, 0], ["P", "4i", 0.2009, 0, 0.8344], ["S", "4i", 0.1483, 0, 0.1385], ["S", "4i", 0.3867, 0, 0.7968], ["S", "8j", 0.1389, 0.2119, 0.6966]]}}, "values": {"formation_energy_eV_per_atom": -0.48, "energy_above_hull_meV_per_atom": 13, "cohesive_energy_eV_per_atom": 3.56, "band_gap_eV": 1.69, "gap_is_direct": false, "least_direct_gap_eV": 1.95, "density_g_per_cm3": 3.33, "volume_Å3_per_atom": 22.78, "magnetic_order": "none", "dimensions_of_bonding": 2, "is_polar": false, "nearest_neighbours_Å": {"P–S": 2.03, "In–S": 2.55}, "neighbours": {"In": "6 S (2 at 2.55, 2 at 2.69 and 2 at 2.70 Å) [InS₆ octahedron, angles 78 to 99°]", "P": "4 S (2 at 2.03, 1 at 2.07 and 1 at 2.10 Å)", "S1": "1 P at 2.07 Å and 2 In at 2.70 Å", "S2": "1 P at 2.10 Å and 2 In at 2.69 Å", "S3": "1 P at 2.03 Å and 1 In at 2.55 Å (P–S–In 88°)"}, "shortest_distances_of_other_pairs_Å": {"In–In": 3.95}, "lowest_mixture_of_other_formulas": [{"formula": "In4(P2S6)3", "space_group": "P2_1/c", "share_of_atoms": 0.778, "formation_energy_eV_per_atom": -0.495, "structure_is_from": "the Materials Project"}, {"formula": "In2S3", "space_group": "I4_1/amd", "share_of_atoms": 0.139, "formation_energy_eV_per_atom": -0.772, "structure_is_from": "the Materials Project"}, {"formula": "S", "share_of_atoms": 0.083}], "energy_above_that_mixture_meV_per_atom": 13}, "measured": ["Measured on InPS4 (I-4): band gap 3.44 eV.", "Measured on InPS4 (tetragonal, I-4): density 3.16 g/cm³.", "Measured on InPS4 (tetragonal, I-4): density 3.177 g/cm³ (calculated from X-ray cell).", "Measured on InPS4 (I-4): volume 23.87 Å³/atom (diffraction)."], "notes_on_the_results": {"notes": ["Through its 6 S, In shares edges with 2 In and 2 P, and corners with 2 P. Through its 4 S, P shares edges with 2 In, and corners with 2 In.", "The strongest bonds, judged by their lengths, form layers, and the shortest contact between those is S–S at 3.53 Å.", "Another structure of this formula, a measured one (COD 2106498) in space group I-4, lies 12 meV per atom below the crystal. That structure has a formation energy of −0.492 eV per atom and 24.1 Å³ per atom, and is listed with 6 atoms in its primitive cell. On its own mesh of k-points, that structure's gap is 2.9 eV in r²SCAN+rVV10.", "No moments survive from a start with parallel spins.", "The band gap is indirect, from a point near k = (0.09, 0.38, −0.1) to the zone-boundary point k = (0, 0, 0.5). The least direct gap lies at a point near k = (0.04, 0, 0.02). Here k is in the reciprocal axes of the conventional cell."]}, "run_times": {"relaxation_and_ground_state": ["The learned potential PET-MAD, first guess at the structure, which DFT may not use (12 atoms): 12 s on 4 vCPUs (Intel Xeon).", "r²SCAN+rVV10 single point (12 atoms, 32 k-points, spin-polarised): 14 s on 4 vCPUs (AMD EPYC).", "r²SCAN+rVV10 relaxation, 2 runs (12 atoms): 10 s (32 k-points, 10 steps) and 10 s (144 k-points, 2 steps) on 16 vCPUs (AMD EPYC).", "r²SCAN+rVV10 single point with band energies, 3 runs (12 atoms, 32 k-points): from 6 s (bands at 41 k-points) to 8 s (bands at 76 k-points) on 16 vCPUs (AMD EPYC), summing to 21 s.", "Together these used 13 vCPU-minutes."]}}